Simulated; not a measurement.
{"formula": "Mg3Cu2", "space_group": "P-3m1", "property": "relaxed structure and formation energy", "method": {"name": "r²SCAN", "program": "dft", "known_error": "On alloys and other crystals with few anions or none in our tests, it missed measured formation enthalpies by 0.05 eV per atom and volumes by 1.5% on average. Its competing phases and elements may have used any of our builds. Put on one zero, their energies agreed within 0.13 meV per atom in nine of ten, but about one magnetic run in fifty ended in another state."}, "notes": ["A learned potential took the relaxation's first steps, and DFT finished it. No distortion of lower symmetry was looked for, except any that an order of spins or orbitals brings, so the crystal may be unstable against one.", "The hull is built from a list of measured and predicted phases of these elements, in the same method. Most of those were relaxed by a learned potential and then loosely by DFT, which in a few left the potential's cell as it was.", "In our tests the cohesive energies of 22 transition metals missed by 0.4 eV per atom on average, and a compound carries its elements' errors in proportion.", "The states at the Fermi level are averaged over about 0.1 eV.", "A label such as Mg1 counts that element's sites, in the structure's order.", "The formation energy is relative to hcp Mg and fcc Cu."], "values": {"formation_energy_eV_per_atom": 0.0, "energy_above_hull_meV_per_atom": 101, "cohesive_energy_eV_per_atom": 2.58, "band_gap_eV": 0.0, "states_at_fermi_level_per_eV_per_atom": 0.46, "unenhanced_sommerfeld_coefficient_mJ_per_K2_per_mol_of_atoms": 1.08, "density_g_per_cm3": 3.69, "volume_Å3_per_atom": 17.98, "magnetic_order": "none", "dimensions_of_bonding": 3, "is_polar": false, "nearest_neighbours_Å": {"Mg–Cu": 2.6}, "neighbours": {"Mg1": "6 Cu at 2.64 Å and 6 Mg at 3.16 Å", "Mg2": "5 Cu (1 at 2.60, 1 at 2.76 and 3 at 2.79 Å) and 6 Mg (3 at 3.00 and 3 at 3.16 Å)", "Cu": "8 Mg at 2.60 to 2.79 Å and 3 Cu at 2.92 Å"}, "lowest_mixture_of_other_formulas": [{"formula": "Mg2Cu", "space_group": "Fddd", "share_of_atoms": 0.8, "formation_energy_eV_per_atom": -0.095, "structure_is_from": "the Materials Project"}, {"formula": "MgCu2", "space_group": "Fd-3m", "share_of_atoms": 0.2, "formation_energy_eV_per_atom": -0.126, "structure_is_from": "the Materials Project"}], "energy_above_that_mixture_meV_per_atom": 101}, "structure": {"cell": {"a": 4.401, "c": 5.358}, "sites": [["Mg", "1a", 0, 0, 0], ["Mg", "2d", "1/3", "2/3", 0.3508], ["Cu", "2d", "1/3", "2/3", 0.866]], "relaxed_in": "r²SCAN", "before_relaxation": {"source": "a calculated one from the Alexandria database", "space_group": "P-3m1", "cell": {"a": 4.438, "c": 5.394}, "sites": [["Mg", "1a", 0, 0, 0], ["Mg", "2d", "1/3", "2/3", 0.352], ["Cu", "2d", "1/3", "2/3", 0.8648]]}}, "notes_on_the_results": {"notes": ["Another structure of this formula, one from Alexandria in space group P4/mbm, lies 46 meV per atom below the crystal. That structure has a formation energy of −0.047 eV per atom and 16.9 Å³ per atom, and is listed with 10 atoms in its primitive cell. On its own mesh of k-points, that structure's gap is zero in r²SCAN.", "No lower state came from starting with parallel or opposed spins."]}, "run_times": {"relaxation_and_ground_state": ["The learned potential PET-MAD, first guess at the structure, which DFT may not use (5 atoms): 11 s on 4 vCPUs (AMD EPYC).", "r²SCAN single point, 11 runs: from 5 s (5 atoms, 486 k-points, light settings) to 20 s (10 atoms, 243 k-points, spin-polarised, light settings) on 4 vCPUs (Intel Xeon), summing to 1.7 min.", "r²SCAN single point, 2 runs (10 atoms, spin-polarised, light settings): 10 s (224 k-points) and 18 s (256 k-points) on 16 vCPUs (Intel Xeon).", "r²SCAN relaxation (5 atoms, 525 k-points, 5 steps): 11 s on 4 vCPUs (Intel Xeon).", "r²SCAN relaxation (5 atoms, 972 k-points, 4 steps): 12 s on 16 vCPUs (Intel Xeon).", "r²SCAN single point with band energies (5 atoms, 486 k-points, bands at 231 k-points): 11 s on 4 vCPUs (Intel Xeon).", "Together these used 20 vCPU-minutes."]}}